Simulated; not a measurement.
{"formula": "Ni2RuPdAl4", "space_group": "R-3m", "property": "Mössbauer parameters", "of": {"nucleus": "99Ru"}, "method": {"name": "r²SCAN", "program": "dft", "known_error": "In our tests its isomer shifts missed 11 measured ones by 0.06 mm/s on average, of a range of 1.9."}, "notes": ["The parameters are for atoms at rest. Velocities are for the γ ray of 89.4 keV. The coupling is eQVzz, for the excited level's tabulated quadrupole moment Q of +231 mb (Stone, IAEA, INDC(NDS)-0833, 2021).", "The isomer shift is against Ru metal, from the density at the nucleus by a straight line that is fitted to the measured shifts of 11 sites. Four of those are complex ions, which we calculated in salts of our own choice. We haven't compared this nucleus's calculated couplings with measured ones."], "values": {"sites": {"Ru": {"isomer_shift_mm_per_s": -0.3, "quadrupole_coupling_mm_per_s": -0.24, "Vzz_1e21_V_per_m2": -3.11, "asymmetry": 0, "Vzz_axis": "along c (towards a neighbouring Al)"}}}, "structure": {"cell": {"a": 4.158, "c": 20.536}, "sites": [["Ni", "6c", 0, 0, 0.2523], ["Ru", "3a", 0, 0, 0], ["Pd", "3b", 0, 0, 0.5], ["Al", "6c", 0, 0, 0.1232], ["Al", "6c", 0, 0, 0.3738]], "relaxed_in": "r²SCAN", "starting_structure": "a calculated one from the Alexandria database"}, "ground_state": {"method": "r²SCAN", "program": "dft", "energy_above_hull_meV_per_atom": 64, "magnetic_order": "none"}, "notes_on_the_results": {"notes": ["By Löwdin's projections, Ru's d orbitals hold 7.75 electrons, and dxy + dx²−y² − (dxz + dyz)/2 − dz² is +0.03, with z along the axis of Vzz. These counts move charge from anions to cations, so they compare only between sites with like neighbours, and to about 0.03 electron. A positive imbalance makes Vzz more positive, but uneven p orbitals, which aren't counted, often outweigh it."]}, "run_times": {"this_property": ["r²SCAN single point with electric field gradients, 2 runs (8 atoms): 12 s (2,048 k-points) and 15 s (4,000 k-points) on 16 vCPUs.", "r²SCAN single point (8 atoms, 864 k-points): 20 s on 4 vCPUs (AMD EPYC).", "Together these used 8.5 vCPU-minutes."]}}